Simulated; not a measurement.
{"formula": "Ba7In2SbN2", "space_group": "Cmmm", "property": "magnetic ground state among collinear orders", "method": {"name": "r²SCAN+rVV10", "program": "dft", "known_error": "On metals with no moment on V to Ni or in an f shell in our tests, it told rightly whether a magnet has a net moment or is an antiferromagnet in 4 of 7, gave moments to 7 of 18 that have no magnetic order, and made weak magnets' moments several times too large. Its competing phases and elements may have used any of our builds. Put on one zero, their energies agreed within 0.13 meV per atom in nine of ten, but about one magnetic run in fifty ended in another state."}, "notes": ["The moments are spins alone, and a site's is that within a sphere whose radius is about 0.4 of its atom's shortest bond.", "The values with spin–orbit coupling rest on a further run, with no atom moved and the spins started along c. All the others leave it out."], "caution": "Some of these results are doubtful; see the notes after them.", "structure": {"cell": {"a": 5.403, "b": 26.563, "c": 5.582}, "sites": [["Ba", "2a", 0, 0, 0], ["Ba", "4i", 0, 0.2013, 0], ["Ba", "4i", 0, 0.4041, 0], ["Ba", "4j", 0, 0.1098, 0.5], ["In", "4j", 0, 0.2888, 0.5], ["Sb", "2c", 0.5, 0, 0.5], ["N", "4i", 0, 0.1048, 0]], "relaxed_in": "r²SCAN+rVV10", "starting_structure": "a calculated one, made by putting other elements into a structure from the Materials Project or the Crystallography Open Database and relaxing it with the learned potential PET-OMat"}, "values": {"magnetic_order": "ferromagnetic", "kind_of_order_is_decided_in_this_method": false, "net_moment_μB_per_formula_unit": 0.93, "magnetisation_T": 0.027, "site_moments_μB": {"In": 0.1}, "spin_polarisation_at_fermi_level_percent": -74, "with_spin_orbit": {"net_spin_moment_μB_per_formula_unit": 0.8}, "without_it_on_the_same_k_points": {"net_spin_moment_μB_per_formula_unit": 0.82}, "list_of_orders": [{"order": "parallel spins", "energy_meV_per_magnetic_atom": 0}, {"order": "no moments", "energy_meV_per_magnetic_atom": 15.7}]}, "ground_state": {"method": "r²SCAN+rVV10", "program": "dft", "energy_above_hull_meV_per_atom": 38}, "notes_on_the_results": {"notes": ["By their coarse meshes of k-points, the list's energies can be several meV off.", "The polarisation is averaged over about 0.1 eV, and is negative since it favours the minority spin.", "The magnetic order is undecided, since a rougher run with opposed spins, which are slight within the atomic spheres, ended near or below parallel spins and wasn't followed up. The values are for the lowest of the other states. DFT often gives a metal weak moments that the real one lacks, so this one's may not be real.", "No state is clearly lower than this one, of those found from seven collinear starts. The list's distances and energies, per In, are from rougher runs with fewer k-points, on the structure relaxed from parallel spins. With the full k-points, and relaxed only where that promised a gain, the best other state lies 17.3 meV per In higher. Most of the moment lies outside the spheres of the atoms that count as magnetic, so these energies aren't couplings between those atoms' spins. One rougher run, whose opposed spins are slight within the atomic spheres, ended 1.1 meV per In below parallel spins, and isn't counted among the other states. So parallel spins may lead by less or not at all."]}}